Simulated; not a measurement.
{"formula": "NbAs", "space_group": "I4_1md", "property": "dilute substitutional solute", "of": {"solute": "In"}, "method": {"name": "r²SCAN supercell, relaxed in a fixed cell and corrected for its strain", "program": "our DFT code", "known_error": "In pure non-magnetic metals, plain r²SCAN missed 22 measured heats of solution by 0.13 eV on average and up to 0.5, 32 changes of volume by 0.6 Å³ and up to 3.8, with transition metals' the worst, and 18 bindings with a vacancy by 0.07 eV and up to 0.2, and all three heats at saturation were 0.3 to 0.7 eV too high; no compound was checked."}, "notes": ["One atom of In took the place of one of As or Nb in a supercell of 48 atoms that repeats every 9.8 Å, and the atoms were relaxed in the fixed cell. Each of two unlike sites was calculated.", "No site between the atoms was calculated. Each relaxation kept its starting symmetry, so a lower form with less would have been missed. Zero-point motion and the entropy of vibrations are left out."], "caution": "Some of these results are doubtful; see the notes after them.", "structure": {"cell": {"a": 3.458, "c": 11.763}, "sites": [["Nb", "4a", 0, 0, 0], ["As", "4a", 0, 0, 0.4178]], "relaxed_in": "r²SCAN", "starting_structure": "a measured one from the Crystallography Open Database"}, "values": {"replaces": "As", "heat_of_solution_from_its_element_eV": 2.07, "chemical_potential_of_the_replaced_atom_for_that_heat_from_its_element_eV": -1.25, "heat_of_solution_at_saturation_eV": 2.13, "change_of_volume_Å3_per_solute_atom": 7.8}, "ground_state": {"method": "r²SCAN", "program": "our DFT code", "energy_above_hull_meV_per_atom": 0, "magnetic_order": "none"}, "notes_on_the_results": {"notes": ["Its heat of solution on As is 2.07 eV, counted from tetragonal In (space group I4/mmm). That is for the growth of the host that favours the solute most, with a chemical potential, counted from the element at 0 K, of −1.25 eV for As, in equilibrium with solid Nb₂As (structure by analogy). It would be 2.31 eV on Nb, in the growth that favours each. So those differences aren't site preferences. In a growth in which the host is poorest in As, the In prefers the site of As to that of Nb by 1.25 eV. In a growth in which the host is poorest in Nb, the In prefers the site of Nb to that of As by 0.78 eV. At saturation the heat on As is 2.13 eV, with chemical potentials, counted from the elements at 0 K, of −0.06 eV for In and −1.25 eV for As, in equilibrium with solid Nb₂As (structure by analogy) and solid Nb₂In₅ (structure by analogy). That heat depends on how stable solid Nb₂As and solid Nb₂In₅ really are, for which only a predicted structure was used. The higher that is, the less dissolves.", "Relaxing moves the nearest atoms: 6 Nb by 0.11 Å outwards on average. By the cell's stress and the host's bulk modulus, each atom of In would swell the crystal by 7.8 Å³, or 44% of a mean atom's volume. For the fixed cell's strain, 0.03 eV has been taken off its energy there. No moment was put on the solute.", "Only the neutral solute was calculated. The host's bands only touch or overlap slightly, so the real crystal may have a gap, and a charged solute may then cost less.", "The remaining notes are on the crystal's structure and ground state.", "Only estimates put some other structures of this formula higher, so one may still be lower. They rest partly on a stored DFT result in ABINIT's r²SCAN, shifted by a fit to the scale of our DFT code's r²SCAN, and partly on a structure that a learned potential relaxed, and DFT didn't.", "The ground state's bands, in r²SCAN, touch or overlap only slightly, and that functional can close a real gap."]}, "run_times": {"this_property": ["Choice of a supercell: 3 s on 16 vCPUs (AMD EPYC).", "Our DFT code, r²SCAN single point, 7 runs: from 20 s (4 atoms, 2,304 k-points) to 2.2 min (48 atoms, 192 k-points) on 16 vCPUs (AMD EPYC), summing to 8.1 min.", "Our DFT code, r²SCAN relaxation in a fixed cell, 4 runs (48 atoms, 3×3×3 k-mesh): from 36 s (4 steps) to 65 s (6 steps) on 16 vCPUs (AMD EPYC), summing to 3.3 min.", "Together these used 3.1 vCPU-hours.", "Its runs, timed or not, include those on the perfect crystal, but not any shared ones behind its elements' energies and its competing phases."]}}